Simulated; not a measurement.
{"formula": "KNiOs2O8", "space_group": "C2/m", "property": "Bader charges", "method": {"name": "r²SCAN+U (U = 2.4 eV on Ni), with Bader's analysis of the density", "program": "our DFT code", "known_error": "In our tests on over 100 crystals, our DFT code's and VASP's mean charges of an element differed by 0.01 e in the median, and by about 0.3 e at most, in perchlorates, where our DFT code's match a calculation with all the electrons."}, "notes": ["Sites are numbered by element in the order of the structure's list, and are given only where an element's atoms differ by 0.05 e or more.", "A Bader charge is not an oxidation state: in a salt it's usually smaller, and in an alloy it also counts how the atoms share the space.", "Our own script averages the atoms' charges, and gives any maximum of the density on a bond between two like atoms of a non-metal or metalloid to those atoms.", "Electrons between the atoms, as in an electride, count as an atom's unless the density has a maximum there.", "The values leave out spin–orbit coupling.", "The remaining notes are on the crystal's structure and ground state.", "The magnetic orders were compared without spin–orbit coupling, which is strong on Os, and can change which is lowest.", "r²SCAN+U can choose the wrong magnetic order, or give one to a crystal that really has none."], "caution": "The crystal's structure or ground state is in some doubt; see the notes after the results.", "structure": {"cell": {"a": 8.074, "b": 6.146, "c": 7.015, "beta": 109.18}, "sites": [["K", "2a", 0, 0, 0], ["Ni", "2c", 0, 0, 0.5], ["Os", "4i", 0.4454, 0, 0.7546], ["O", "4i", 0.2499, 0, 0.5383], ["O", "4i", 0.3424, 0, 0.9486], ["O", "8j", 0.0362, 0.2509, 0.713]], "relaxed_in": "r²SCAN+U (U = 2.4 eV on Ni)", "starting_structure": "a calculated one from the Alexandria database"}, "values": {"mean_charges_e": {"K": 0.88, "Ni": 1.41, "Os": 2.52, "O": -0.92}, "charges_of_unlike_sites_e": {"O1": -0.89, "O2": -0.94, "O3": -0.92}, "mean_basin_volumes_Å3": {"K": 18.7, "Ni": 8.8, "Os": 12.0, "O": 14.1}}, "ground_state": {"method": "r²SCAN+U", "program": "our DFT code", "energy_above_hull_meV_per_atom": 97, "magnetic_order": "antiferromagnetic"}, "notes_on_the_results": {"notes": ["The remaining notes are on the crystal's structure and ground state.", "The crystal comes out as a metal with its U, which suits insulators: a U favours moments, and an order of charges or orbitals that would open a gap can be missed.", "Spin–orbit coupling takes the ground state's density of states at the Fermi level from 0.15 to 0.18 per eV per atom."]}, "run_times": {"this_property": ["Our DFT code, r²SCAN+U single point with Bader charges (24 atoms, 120 k-points, spin-polarised): 55 s on 16 vCPUs (Intel Xeon)."]}}